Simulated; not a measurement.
{"formula": "SrCo2V2O8", "space_group": "I4_1cd", "property": "band gap", "method": {"name": "HSE06, without phonons or spin–orbit coupling", "program": "dft", "known_error": "In our tests on 44 magnetic insulators of 3d metals, HSE06 missed the measured gap, mostly an edge of absorption, by 0.7 eV on average, and was usually too wide."}, "notes": ["Excitations within a partly filled d shell can absorb light far below this gap.", "The remaining notes are on the crystal's structure and ground state.", "r²SCAN+U can choose the wrong magnetic order, or give one to a crystal that really has none."], "values": {"band_gap_eV": 3.73, "gap_type": "direct", "valence_top_at": "Γ", "conduction_bottom_at": "Γ", "least_direct_gap_eV": 3.73, "sizes_of_the_largest_moments_within_atomic_spheres_μB": {"Co": 2.6}}, "structure": {"cell": {"a": 12.256, "c": 8.457}, "sites": [["Sr", "8a", 0, 0, 0], ["Co", "16b", 0.1666, 0.1702, 0.2883], ["V", "16b", 0.0796, 0.2616, 0.9178], ["O", "16b", 0.0007, 0.173, 0.3197], ["O", "16b", 0.0035, 0.3554, 0.5076], ["O", "16b", 0.1559, 0.1831, 0.048], ["O", "16b", 0.1594, 0.332, 0.782]], "relaxed_in": "r²SCAN+U (U = 2.3 eV on Co and 1 eV on V)", "starting_structure": "a calculated one from the Materials Project"}, "ground_state": {"method": "r²SCAN+U", "program": "dft", "energy_above_hull_meV_per_atom": 0, "band_gap_eV": 2.82, "magnetic_order": "antiferromagnetic"}, "run_times": {"this_property": ["HSE06 single point (52 atoms, 2×2×2 k-mesh, spin-polarised): 1.7 min on 16 vCPUs (AMD EPYC)."]}}